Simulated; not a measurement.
{"material": "amorphous Al₀.₉Er₀.₁O₁.₅ on InAlAs₂", "family": "amorphous insulators on silicon, germanium and other cubic channels", "design": {"channel": "InAlAs2", "host": "Al", "guest": "Er", "share": 0.1, "nitrogen": 0}, "what": "one cell of amorphous Al₀.₉Er₀.₁O₁.₅", "formula": "Al43Er5O72", "method": "Quenched from the melt with the learned potential PET-MAD, which also gave the vibrations, and relaxed with its cell in r²SCAN (our DFT code). The gap with vibrations is from one snapshot, so its difference from the gap at rest is noisy. A gap is at Γ. It passes over one filled level for every 20 anions, and up to as many empty ones that are spread over fewer than ten atoms. Our DFT code is version 0.2.0, and VASP is version 6.6.1, in our patched build r10. PET-MAD gives forces in two ways, as the gradient of its energy and by a quicker direct prediction, which needn't agree with it. This cell was quenched with the gradient, and the glasses in the method's own check against measurements with the direct forces. The optical permittivity is from r²SCAN in VASP.", "check_against_measurements": {"summary": "This method failed its check, against internal photoemission from one group on 12 channels and photoemission from seven groups on silicon. Between channels, a change in the insulator's conduction edge over the channel's valence edge was 0.68 eV off (root mean square), where 0.5 was allowed and predicting no change gives 0.70. A change of insulator was 0.69 eV off for electrons, against 0.64, and 0.87 for holes, against 0.92. Without silica, both were about twice as far off as predicting no change. Against internal photoemission, the conduction edges of insulators other than silica lay 0.5 eV too low on silicon, on average, and 0.5 eV too high on germanium. Barriers for holes were 0.7 eV too high on average, and Al₂O₃'s and HfO₂'s on silicon 0.9 to 2.3 eV too high. Nine of the alloy channels weren't compared, SiGe among them. The channel's gap, which the barrier for electrons subtracts, is unchecked, as are the density, the permittivity and the bonds.", "properties": {}}, "known_limit": "Where our DFT code holds a lanthanide's 4f shell in the core, it uses pslibrary's PAW files with an added f projector. That projector was set by agreement with VASP, so a repeat in VASP isn't wholly independent.", "caveats": ["The learned potential treated Er as Y. DFT has Er with its 4f shell in the core, so the edges leave out any 4f levels.", "By our own rule, a cell is partly crystallised if its cations' strongest Bragg peak is over half a perfect crystal's. Glassy ones have 0.15 to 0.4 of it, and some lie between.", "The hybrid's gaps of these glasses can miss those of real films by about 2 eV either way. Silica's is 9.9 eV against a measured 8.9 (Afanas'ev and Stesmans, 2000)."], "quench_ps": 13.8, "partly_crystallised": false, "density_g_cm3": 3.792, "optical_permittivity_zz": 2.84, "gap_ev": {"r2scan": 4.438, "hse06": 5.514, "dielectric_dependent_pbe0": 7.267, "dielectric_dependent_pbe0_with_vibrations": 7.165}, "cations": {"Al": {"anions_around": 4.628, "median_bond_angstrom": 1.813}, "Er": {"anions_around": 6.6, "median_bond_angstrom": 2.283}}, "largest_force_left_ev_angstrom": 0.051, "structure_from_learned_potential": {"lattice_angstrom": [[11.183, 0.0, 0.0], [0.0, 11.183, 0.0], [0.0, 0.0, 11.183]], "sites_fractional": [["O", 0.8057, 0.116, 0.1835], ["Al", 0.5197, 0.4274, 0.5918], ["Al", 0.7328, 0.3184, 0.6789], ["Al", 0.3373, 0.8741, 0.9504], ["Al", 0.4448, 0.8395, 0.4364], ["O", 0.7649, 0.7005, 0.6857], ["O", 0.1521, 0.3221, 0.9285], ["O", 0.377, 0.9159, 0.5457], ["O", 0.8228, 0.2925, 0.5328], ["Al", 0.0818, 0.1859, 0.9527], ["O", 0.8805, 0.9973, 0.7183], ["Al", 0.9851, 0.4663, 0.118], ["O", 0.2653, 0.5166, 0.8424], ["O", 0.8694, 0.5549, 0.1756], ["Al", 0.1106, 0.4581, 0.8423], ["Al", 0.4239, 0.3839, 0.3745], ["O", 0.6196, 0.0547, 0.548], ["Al", 0.0633, 0.8627, 0.0603], ["O", 0.8929, 0.3069, 0.7456], ["Al", 0.8089, 0.4635, 0.4808], ["O", 0.4619, 0.9342, 0.0289], ["O", 0.6008, 0.8457, 0.4173], ["O", 0.9982, 0.1556, 0.599], ["O", 0.6235, 0.953, 0.8025], ["O", 0.451, 0.0951, 0.7165], ["O", 0.6255, 0.5219, 0.2159], ["Al", 0.7034, 0.9592, 0.4519], ["O", 0.0878, 0.4379, 0.237], ["Al", 0.2536, 0.4262, 0.2176], ["O", 0.2009, 0.5751, 0.5593], ["O", 0.7105, 0.4947, 0.0204], ["O", 0.5868, 0.6427, 0.847], ["Al", 0.7723, 0.6363, 0.0825], ["O", 0.7996, 0.3862, 0.3403], ["O", 0.6342, 0.9769, 0.2135], ["O", 0.5839, 0.2799, 0.6035], ["O", 0.9034, 0.1817, 0.9449], ["O", 0.9955, 0.8416, 0.8937], ["Al", 0.5982, 0.9874, 0.9548], ["Al", 0.4776, 0.9632, 0.1861], ["O", 0.0976, 0.7055, 0.0458], ["O", 0.7075, 0.4711, 0.6104], ["Al", 0.5644, 0.1878, 0.4756], ["Al", 0.0936, 0.3054, 0.3285], ["Al", 0.5992, 0.5042, 0.9138], ["Er", 0.6151, 0.6513, 0.351], ["Al", 0.9163, 0.1897, 0.1095], ["Al", 0.7635, 0.8947, 0.1453], ["Al", 0.815, 0.2241, 0.3812], ["O", 0.4146, 0.3955, 0.2206], ["O", 0.4233, 0.6832, 0.4272], ["O", 0.8431, 0.6876, 0.9529], ["O", 0.0479, 0.9658, 0.491], ["Al", 0.9792, 0.3222, 0.6086], ["O", 0.1897, 0.9301, 0.9594], ["O", 0.0626, 0.1344, 0.1022], ["Al", 0.9109, 0.0134, 0.5612], ["Al", 0.2398, 0.6406, 0.0778], ["O", 0.6548, 0.1895, 0.3488], ["O", 0.2299, 0.2714, 0.2533], ["O", 0.2842, 0.4638, 0.3886], ["O", 0.8819, 0.3423, 0.1088], ["Al", 0.3367, 0.9777, 0.6789], ["Al", 0.3596, 0.2262, 0.7122], ["O", 0.7136, 0.7466, 0.1807], ["Al", 0.1, 0.9388, 0.8232], ["Al", 0.2759, 0.6259, 0.4182], ["O", 0.1498, 0.898, 0.1946], ["O", 0.4369, 0.1089, 0.2151], ["O", 0.8314, 0.0628, 0.4256], ["O", 0.7258, 0.9083, 0.9963], ["Er", 0.7277, 0.2784, 0.9489], ["O", 0.112, 0.3992, 0.6869], ["Al", 0.5374, 0.4226, 0.1336], ["O", 0.7822, 0.6224, 0.4471], ["Al", 0.0518, 0.5789, 0.6255], ["Al", 0.9087, 0.1449, 0.7805], ["O", 0.6554, 0.403, 0.8091], ["Er", 0.3857, 0.6636, 0.7912], ["Er", 0.0185, 0.0199, 0.2854], ["O", 0.3904, 0.8763, 0.2852], ["O", 0.2582, 0.4838, 0.0718], ["Al", 0.7616, 0.4276, 0.1932], ["O", 0.6481, 0.3084, 0.1431], ["Al", 0.1154, 0.8347, 0.5479], ["Al", 0.6446, 0.1456, 0.1855], ["O", 0.0666, 0.0933, 0.8275], ["Al", 0.3233, 0.1573, 0.3102], ["O", 0.5019, 0.569, 0.6577], ["Al", 0.6541, 0.5918, 0.7049], ["O", 0.8172, 0.8764, 0.525], ["O", 0.9539, 0.4781, 0.5495], ["O", 0.9698, 0.2142, 0.3178], ["O", 0.3711, 0.2811, 0.8531], ["Al", 0.8415, 0.7254, 0.5497], ["O", 0.1993, 0.774, 0.4266], ["O", 0.2586, 0.6599, 0.2382], ["Al", 0.2219, 0.4132, 0.5642], ["O", 0.4205, 0.2302, 0.4182], ["O", 0.047, 0.6047, 0.7805], ["O", 0.3638, 0.3614, 0.6132], ["O", 0.2507, 0.1229, 0.6439], ["Al", 0.2444, 0.8137, 0.2789], ["O", 0.018, 0.5056, 0.9705], ["O", 0.1287, 0.302, 0.4859], ["Al", 0.3175, 0.3981, 0.9382], ["O", 0.202, 0.0865, 0.3834], ["O", 0.001, 0.7234, 0.5712], ["Al", 0.6066, 0.0753, 0.7075], ["O", 0.9262, 0.8994, 0.1485], ["O", 0.618, 0.1291, 0.0167], ["O", 0.5376, 0.4595, 0.4395], ["Al", 0.1424, 0.125, 0.5288], ["O", 0.3699, 0.8679, 0.7972], ["Er", 0.7956, 0.8427, 0.8283], ["Al", 0.9963, 0.6626, 0.9231], ["O", 0.1682, 0.8928, 0.687], ["O", 0.7206, 0.1742, 0.7637], ["O", 0.4746, 0.4483, 0.9904], ["O", 0.3388, 0.7203, 0.9858]]}, "structure_after_r2scan": {"lattice_angstrom": [[10.91, -0.318, 0.296], [-0.318, 11.034, -0.093], [0.296, -0.093, 11.473]], "sites_fractional": [["O", 0.8084, 0.0857, 0.188], ["Al", 0.5203, 0.4397, 0.5754], ["Al", 0.7132, 0.3145, 0.6707], ["Al", 0.3405, 0.8767, 0.9317], ["Al", 0.4352, 0.849, 0.4232], ["O", 0.7811, 0.686, 0.6961], ["O", 0.1574, 0.3154, 0.9166], ["O", 0.3327, 0.9046, 0.53], ["O", 0.8246, 0.2831, 0.5442], ["Al", 0.0926, 0.1762, 0.9556], ["O", 0.8831, 0.9913, 0.7304], ["Al", 0.9904, 0.4557, 0.1179], ["O", 0.2603, 0.5245, 0.8484], ["O", 0.8761, 0.5463, 0.1768], ["Al", 0.1054, 0.4505, 0.8393], ["Al", 0.4191, 0.3997, 0.3653], ["O", 0.6037, 0.0549, 0.5606], ["Al", 0.0707, 0.8533, 0.0642], ["O", 0.8944, 0.2923, 0.7567], ["Al", 0.8164, 0.472, 0.481], ["O", 0.4533, 0.951, 0.0166], ["O", 0.5958, 0.8617, 0.4136], ["O", 0.0047, 0.1514, 0.6136], ["O", 0.6231, 0.9535, 0.8165], ["O", 0.4317, 0.0857, 0.7265], ["O", 0.6492, 0.5474, 0.2019], ["Al", 0.702, 0.9665, 0.4692], ["O", 0.0849, 0.4412, 0.2396], ["Al", 0.2566, 0.4669, 0.2133], ["O", 0.2071, 0.5865, 0.5873], ["O", 0.6924, 0.4424, 0.0219], ["O", 0.5887, 0.6372, 0.8522], ["Al", 0.773, 0.6447, 0.122], ["O", 0.8029, 0.3822, 0.3529], ["O", 0.6123, 0.9784, 0.1912], ["O", 0.5589, 0.2815, 0.5989], ["O", 0.9181, 0.1702, 0.9441], ["O", 0.9828, 0.8216, 0.8859], ["Al", 0.6108, 0.9997, 0.9664], ["Al", 0.4569, 0.9651, 0.1718], ["O", 0.0916, 0.6951, 0.0347], ["O", 0.6994, 0.4634, 0.5952], ["Al", 0.5545, 0.1837, 0.4751], ["Al", 0.0992, 0.3116, 0.3272], ["Al", 0.6014, 0.4972, 0.9172], ["Er", 0.6233, 0.6622, 0.3585], ["Al", 0.9119, 0.1733, 0.1037], ["Al", 0.7671, 0.9184, 0.1493], ["Al", 0.8213, 0.2179, 0.3951], ["O", 0.421, 0.452, 0.2231], ["O", 0.4266, 0.6902, 0.4267], ["O", 0.8219, 0.6714, 0.975], ["O", 0.057, 0.9676, 0.492], ["Al", 0.9768, 0.3204, 0.6141], ["O", 0.1867, 0.921, 0.9546], ["O", 0.0681, 0.1364, 0.1044], ["Al", 0.9152, 0.0047, 0.5727], ["Al", 0.2373, 0.6302, 0.0468], ["O", 0.6631, 0.1621, 0.361], ["O", 0.2476, 0.2997, 0.257], ["O", 0.2773, 0.4762, 0.4048], ["O", 0.8776, 0.3257, 0.1195], ["Al", 0.3209, 0.9746, 0.6713], ["Al", 0.3726, 0.2344, 0.6916], ["O", 0.7326, 0.7694, 0.211], ["Al", 0.0947, 0.9245, 0.8259], ["Al", 0.2792, 0.6294, 0.4511], ["O", 0.1537, 0.8856, 0.1947], ["O", 0.4343, 0.1162, 0.2035], ["O", 0.8421, 0.0589, 0.4417], ["O", 0.7293, 0.9093, 0.0022], ["Er", 0.7594, 0.2864, 0.9217], ["O", 0.1111, 0.3902, 0.6888], ["Al", 0.549, 0.429, 0.1277], ["O", 0.7906, 0.6297, 0.4505], ["Al", 0.0472, 0.5928, 0.6363], ["Al", 0.9466, 0.1369, 0.7754], ["O", 0.6771, 0.4271, 0.7965], ["Er", 0.3972, 0.6609, 0.7895], ["Er", 0.0232, 0.0202, 0.2794], ["O", 0.3819, 0.8706, 0.2785], ["O", 0.2445, 0.4722, 0.0607], ["Al", 0.763, 0.4159, 0.208], ["O", 0.6272, 0.3107, 0.1953], ["Al", 0.1398, 0.8444, 0.5398], ["Al", 0.6356, 0.1463, 0.1918], ["O", 0.0894, 0.0843, 0.8295], ["Al", 0.3246, 0.1738, 0.298], ["O", 0.5133, 0.5766, 0.6551], ["Al", 0.663, 0.5738, 0.7144], ["O", 0.8031, 0.8754, 0.5442], ["O", 0.9553, 0.4817, 0.5597], ["O", 0.9718, 0.2112, 0.3198], ["O", 0.3849, 0.3045, 0.8242], ["Al", 0.8473, 0.7289, 0.5594], ["O", 0.1896, 0.7516, 0.4128], ["O", 0.2562, 0.6426, 0.2046], ["Al", 0.2173, 0.4179, 0.5646], ["O", 0.4262, 0.2408, 0.4029], ["O", 0.0334, 0.5933, 0.7867], ["O", 0.3611, 0.3736, 0.5984], ["O", 0.2631, 0.1305, 0.6149], ["Al", 0.2379, 0.7866, 0.2661], ["O", 0.0034, 0.4868, 0.9674], ["O", 0.1193, 0.3046, 0.4844], ["Al", 0.316, 0.3969, 0.9292], ["O", 0.1952, 0.1005, 0.3668], ["O", 0.0089, 0.7339, 0.5774], ["Al", 0.5892, 0.0657, 0.72], ["O", 0.9363, 0.9037, 0.1383], ["O", 0.6468, 0.1473, 0.0221], ["O", 0.5417, 0.4751, 0.4279], ["Al", 0.1444, 0.1305, 0.5178], ["O", 0.3659, 0.8578, 0.779], ["Er", 0.7852, 0.8284, 0.8412], ["Al", 0.9779, 0.6492, 0.9269], ["O", 0.1632, 0.8987, 0.6872], ["O", 0.6817, 0.1891, 0.7651], ["O", 0.4674, 0.4441, 0.9936], ["O", 0.3462, 0.7251, 0.9728]]}, "run_times": ["r²SCAN and HSE06 on the channel's crystal in our DFT code (8 atoms): 322 s on 16 vCPUs (Intel Xeon).", "melt and quench of the insulator on the channel with PET-MAD, 10 runs (265 atoms): 806 to 1,830 s each on 16 vCPUs (AMD EPYC, Intel Xeon).", "r²SCAN relaxation of the stack in our DFT code, 10 runs (265 atoms): 168 to 644 s each on 16 vCPUs (AMD EPYC, Intel Xeon).", "melt, quench and vibrations of the glass with PET-MAD, on its energy's gradient, 6 runs (120 atoms): 4,378 to 6,152 s each on 4 vCPUs (AMD EPYC).", "r²SCAN relaxation of the glass in our DFT code, 6 runs (120 atoms): 99 to 386 s each on 16 vCPUs (AMD EPYC, Intel Xeon).", "levels of the glass in our DFT code, once with HSE06 and twice with dielectric-dependent PBE0, 6 runs (120 atoms): 188 to 374 s each on 16 vCPUs (AMD EPYC, Intel Xeon)."]}